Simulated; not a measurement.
{"formula": "C23H16O", "space_group": "P-1", "property": "refractive index and optical absorption", "method": {"name": "r²SCAN+rVV10 by independent particles, moved to HSE06's gap, without excitons, local fields, phonons or spin–orbit coupling", "program": "dft", "known_error": "In our tests on three crystals of molecules or rare-gas atoms the refractive index was 6 to 9% too high, partly because their relaxed cells are denser than the measured ones."}, "notes": ["Local fields, which are strong in a molecule or a molecular ion, would lower the index most along its bonds, and can halve the birefringence, though they hardly changed a carbonate's.", "The onsets rest on HSE06's gap, which is too narrow in such crystals, and leave out excitons, which lower a real edge and so take back much of that error, or reverse it. In our two tests, that gap lay 0.3 and 0.4 eV above the measured edge of absorption.", "Coordinates of k are in the reciprocal axes of the conventional cell.", "The remaining notes are on the crystal's structure and ground state.", "In a crystal of molecules, the gap in r²SCAN+rVV10 was typically 35 to 45% narrower than by G₀W₀ in our tests."], "values": {"refractive_index_at_long_wavelengths": 1.89, "electronic_permittivity": 3.58, "refractive_index_at_589_nm": 1.98, "refractive_index_at_589_nm_by_polarisation": {"at 28° from b": 1.76, "at 25° from c": 2.03, "at 41° from a": 2.13}, "birefringence_at_long_wavelengths": 0.298, "birefringence_at_589_nm": 0.368, "abbe_number": 13, "onset_of_direct_absorption_at_1_per_μm_eV": 3.27, "onset_above_band_gap_eV": 0.02, "onset_of_direct_absorption_at_10_per_μm_eV": 3.85, "direct_absorption_at_589_nm_per_μm": 0, "efficiency_of_an_ideal_solar_cell_0.5_μm_thick_by_direct_absorption_percent": 2.1}, "structure": {"cell": {"a": 9.156, "b": 8.834, "c": 10.51, "alpha": 97.33, "beta": 116.58, "gamma": 88.07}, "sites": [["C", "2i", 0.0292, 0.1374, 0.1431], ["C", "2i", 0.0679, 0.8773, 0.6421], ["C", "2i", 0.0982, 0.1538, 0.3973], ["C", "2i", 0.0753, 0.6282, 0.3694], ["C", "2i", 0.1311, 0.8948, 0.8917], ["C", "2i", 0.1485, 0.1645, 0.2881], ["C", "2i", 0.1123, 0.745, 0.3106], ["C", "2i", 0.1809, 0.9013, 0.7836], ["C", "2i", 0.2173, 0.1708, 0.5421], ["C", "2i", 0.1987, 0.5653, 0.4829], ["C", "2i", 0.2196, 0.5431, 0.0435], ["C", "2i", 0.2551, 0.4333, 0.1359], ["C", "2i", 0.2607, 0.52, 0.9303], ["C", "2i", 0.2729, 0.7973, 0.3644], ["C", "2i", 0.3163, 0.1962, 0.3285], ["C", "2i", 0.331, 0.299, 0.1145], ["C", "2i", 0.3364, 0.3864, 0.9085], ["C", "2i", 0.3774, 0.201, 0.5779], ["C", "2i", 0.3711, 0.2759, 0.9996], ["C", "2i", 0.3718, 0.1813, 0.2125], ["C", "2i", 0.3591, 0.618, 0.5372], ["C", "2i", 0.4295, 0.2177, 0.4721], ["C", "2i", 0.3986, 0.7348, 0.4787], ["H", "2i", 0.0494, 0.4138, 0.6731], ["H", "2i", 0.0158, 0.7957, 0.223], ["H", "2i", 0.0644, 0.1421, 0.058], ["H", "2i", 0.1048, 0.8828, 0.5581], ["H", "2i", 0.1795, 0.1594, 0.6247], ["H", "2i", 0.16, 0.6465, 0.0599], ["H", "2i", 0.1707, 0.4724, 0.5271], ["H", "2i", 0.2209, 0.9145, 0.0034], ["H", "2i", 0.2344, 0.6068, 0.8593], ["H", "2i", 0.2241, 0.4517, 0.2249], ["H", "2i", 0.308, 0.9248, 0.8116], ["H", "2i", 0.3023, 0.8881, 0.3186], ["H", "2i", 0.3697, 0.3705, 0.821], ["H", "2i", 0.4303, 0.1715, 0.9843], ["H", "2i", 0.4679, 0.2139, 0.6893], ["H", "2i", 0.4553, 0.564, 0.622], ["O", "2i", 0.4459, 0.067, 0.1995]], "relaxed_in": "r²SCAN+rVV10", "starting_structure": "a measured one from the Crystallography Open Database"}, "ground_state": {"method": "r²SCAN+rVV10", "program": "dft", "energy_above_hull_meV_per_atom": 176, "magnetic_order": "none"}, "notes_on_the_results": {"notes": ["Every transition is moved up by 0.73 eV, which makes the least direct gap 3.27 eV, as in HSE06. That is also its band gap, to within 0.02 eV.", "The transition across r²SCAN+rVV10's least direct gap, at the zone-boundary point k = (0.5, 0, −0.5), is weak: its Kane energy 2|p|²/m is 0.14 eV, as a mean over polarisations. The first transition at that point whose mean Kane energy is 1 eV or more lies 1.20 eV higher.", "Some polarisation reaches 1 per μm at 3.27 eV, and each has done so by 3.53 eV. But they don't all reach it at once until 4.04 eV.", "Up to 10 eV, the mean ε₂, smoothed by 0.1 eV, has peaks of 2.1 at 4.0 eV, 8.5 at 4.6 eV and 3.5 at 6.3 eV.", "The remaining notes are on the crystal's structure and ground state.", "Its volume ends 8% smaller and its cell's b ends 7% shorter than in the measured structure from which it began. The calculation leaves out thermal and zero-point expansion."]}, "run_times": {"this_property": ["HSE06 single point with band energies (80 atoms, 12 k-points, bands at 8 k-points): 45 s on 32 vCPUs (AMD EPYC).", "r²SCAN+rVV10 single point with independent-particle optics (80 atoms, 30 k-points, 301 bands, k·p interpolation between the k-points): 71 s on 16 vCPUs (AMD EPYC).", "r²SCAN+rVV10 single point with independent-particle optics (80 atoms, 30 k-points, 1 k-point for the optics, 110 empty bands): 46 s on 16 vCPUs (AMD EPYC).", "Together these used 55 vCPU-minutes."]}}